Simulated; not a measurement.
{"material": "ErH₂ on c-BN(001)", "family": "contacts to nitride semiconductors", "design": {"semiconductor": "c-BN", "face": "(001)", "contact": "ErH2"}, "name": "ErH₂ on c-BN(001)", "semiconductor": "c-BN", "semiconductor_face": "(001)", "contact": "ErH2", "contact_structure": "relaxed from COD 9009012", "contact_space_group": "Fm-3m", "spin": "none, so any magnetic order is left out", "terminating_element": null, "segregated_element": null, "method": "Periodic cells of alternating semiconductor and contact, each with two interfaces and its own orientation of the contact, which takes the strain. The learned potential PET-MAD chose each cell's endings and arrangement. Our DFT code then relaxed all but the semiconductor's middle in r²SCAN (PAW, 480 eV). A barrier joins r²SCAN's Fermi level to the bulk's HSE06 band edges through the electrostatic potential in that middle, with spin–orbit coupling in the valence edge. It and the interface energy are means of the cell's two interfaces. The interface energy is against the bulk semiconductor and the strained contact, whose strain energy is the learned potential's, at the chemical potentials given, which are in the middle of any range that is left free, and against the pure element for any added atoms. That with no reservoir has each cell at the potentials that favour it least, of those that the two crystals allow. A relaxation has settled once its forces are under 0.12 eV/Å and the next step promises under 0.03 eV, or once they are under 0.35 eV/Å and two steps have gained under 0.03 eV.", "check_against_measurements": {"summary": "This method failed its comparison with measurements on such contacts. Against published electron barriers of 13 contacts on GaN and AlN, it was 1.16 eV off (root mean square), though studies of n-type and p-type layers differ by more than that among themselves. Within one study, the difference between two contacts was 1.00 eV off, which is worse than the 0.42 eV of predicting none. AlGaN₂, BN, most compounds and interface energies are unchecked. That comparison came before the search was made to favour stoichiometric faces, and a rerun of most of its cases was still worse than predicting none. The calculated gaps of GaN and AlN are 3.15 and 5.61 eV, against a measured 3.43 (Liu et al., MRS Proceedings) and 6.02 (Physical Review B 82, 075208, 2010). So these values are this method's, and aren't known to be a real contact's.", "properties": {}}, "known_limit": "Where our DFT code holds a lanthanide's 4f shell in the core, it uses pslibrary's PAW files with an added f projector. That projector was set by agreement with VASP, so a repeat in VASP isn't wholly independent.", "notes": ["with one cell, the barrier is that of the arrangement found, and another search could give a different one", "the 4f electrons of Er are held in the core, as for a trivalent atom", "every interface is clean and at 0 K; the search lets the outer 3 to 4 Å of each crystal mix, which for a reactive metal can take up most or all of the contact, as that may be only 11 Å thick", "the search is short and can miss the lowest arrangement, and the barriers have no image lowering or band bending", "the k-mesh is shifted to leave out the zone's centre, so states at a band's very edge aren't sampled; a negative barrier means that the Fermi level lies in the band, and its size is rough", "VASP supplied the band edges' small steps from the k-mesh to the true extrema, and the spin–orbit shift", "the learned potential was given Y in place of Er", "in choosing the cells, any more or less N than a stoichiometric face has was priced at whichever end of the semiconductor's range of chemical potentials favours it least"], "electron_barrier_eV": 1.78, "hole_barrier_eV": 4.0, "hse06_band_gap_eV": 5.78, "interface_energy_J_per_m2": 3.12, "interface_energy_with_no_reservoir_J_per_m2": 3.31, "values_are": "means over the cells", "cells_without_a_result": 0, "barrier_standard_error_eV": 0.43, "barrier_standard_error_is": "from the difference between a cell's two interfaces", "chemical_potentials_against_the_elements_eV": {"B": -1.32, "N": -1.32, "Er": -1.21, "H": -0.61}, "cells": [{"contact_face": "(100)", "contact_strains_percent": [0.2, 0.2], "area_angstrom2": 26.1, "formula": "H19B40Er10N40", "electron_barrier_eV": 1.78, "hole_barrier_eV": 4.0, "interface_energy_J_per_m2": 3.12, "rough_electron_barriers_at_the_semiconductors_upper_and_lower_faces_from_the_field_in_its_middle_eV": [2.21, 1.35], "k_mesh": [6, 6, 1], "largest_force_eV_per_angstrom": 0.209, "relaxation_settled": true, "thickest_mixed_layer_angstrom": 0.2, "contact_atoms": 29, "contact_atoms_over_3.6_angstrom_from_the_semiconductors": 18, "structure_from_the_learned_potential": {"lattice_angstrom": [[5.11, 0.0, 0.0], [0.0, 5.11, 0.0], [-0.002, 2.483, 31.695]], "species": ["H", "H", "H", "H", "Er", "Er", "N", "N", "H", "H", "B", "B", "B", "B", "N", "N", "N", "N", "B", "B", "B", "B", "N", "N", "N", "N", "B", "B", "B", "B", "N", "N", "N", "N", "B", "B", "B", "B", "N", "N", "N", "N", "B", "B", "B", "B", "N", "N", "N", "N", "B", "B", "B", "B", "N", "N", "N", "N", "B", "B", "B", "B", "N", "N", "N", "N", "B", "B", "B", "B", "N", "N", "N", "N", "B", "B", "B", "B", "N", "N", "N", "N", "B", "B", "B", "B", "H", "N", "N", "Er", "Er", "H", "H", "H", "H", "Er", "Er", "H", "H", "H", "H", "Er", "Er", "H", "H", "H", "H", "Er", "Er"], "cartesian_positions_angstrom": [[-0.037, 3.899, -12.829], [2.518, 1.343, -12.829], [2.519, 3.893, -12.751], [-0.037, 1.337, -12.751], [1.244, 2.626, -11.471], [3.799, 0.071, -11.469], [2.477, 1.271, -9.957], [5.033, 3.826, -9.956], [2.217, 3.84, -9.814], [4.766, 1.29, -9.812], [3.727, 1.294, -9.046], [1.178, 3.85, -9.051], [1.518, 1.271, -8.893], [4.07, 3.827, -8.895], [1.259, 2.55, -8.132], [1.254, 0.006, -8.128], [3.811, 5.102, -8.13], [3.812, 2.564, -8.128], [-0.004, 0.016, -7.187], [2.56, 5.1, -7.188], [0.007, 2.545, -7.188], [2.556, 2.572, -7.188], [-0.006, 3.836, -6.318], [2.545, 3.834, -6.311], [5.107, 1.279, -6.31], [2.555, 1.282, -6.319], [3.827, 3.834, -5.395], [1.279, 1.28, -5.397], [1.27, 3.834, -5.394], [3.832, 1.277, -5.396], [3.825, -0.0, -4.515], [1.274, 0.003, -4.518], [3.828, 2.555, -4.516], [1.276, 2.555, -4.513], [2.554, 2.556, -3.6], [2.55, -0.0, -3.602], [5.106, 2.555, -3.601], [5.106, 0.001, -3.605], [2.555, 3.832, -2.71], [2.555, 1.278, -2.71], [5.11, 3.832, -2.71], [5.11, 1.278, -2.71], [3.832, 1.278, -1.807], [3.832, 3.832, -1.807], [1.278, 1.278, -1.807], [1.278, 3.832, -1.807], [3.832, 2.555, -0.903], [3.832, 5.11, -0.903], [1.278, 2.555, -0.903], [1.278, 5.11, -0.903], [0.0, 0.0, 0.0], [0.0, 2.555, 0.0], [2.555, 0.0, 0.0], [2.555, 2.555, 0.0], [0.0, 1.278, 0.903], [0.0, 3.832, 0.903], [2.555, 1.278, 0.903], [2.555, 3.832, 0.903], [1.278, 3.832, 1.807], [1.278, 1.278, 1.807], [3.832, 3.832, 1.807], [3.832, 1.278, 1.807], [1.278, 5.11, 2.71], [1.278, 2.555, 2.71], [3.832, 5.11, 2.71], [3.832, 2.555, 2.71], [2.556, 2.555, 3.6], [2.554, 0.002, 3.599], [0.001, 2.558, 3.595], [0.002, -0.002, 3.597], [2.56, 3.833, 4.508], [0.004, 1.276, 4.504], [2.563, 1.278, 4.516], [5.111, 3.831, 4.518], [3.855, 1.291, 5.393], [3.827, 3.822, 5.395], [1.268, 1.285, 5.387], [1.289, 3.822, 5.392], [3.835, 2.546, 6.321], [3.83, 5.099, 6.323], [1.28, 2.541, 6.321], [1.289, 5.098, 6.32], [2.567, 0.235, 7.081], [0.016, 2.688, 7.187], [5.096, 4.98, 7.207], [2.543, 2.449, 7.22], [2.545, 3.476, 7.998], [2.569, 1.193, 8.131], [5.115, 3.825, 8.152], [3.846, 2.494, 9.557], [1.178, 0.053, 9.602], [2.519, 3.826, 10.862], [5.068, 1.268, 10.942], [2.517, 1.28, 10.995], [5.066, 3.82, 11.002], [1.247, 2.554, 12.287], [3.784, 5.095, 12.288], [5.07, 3.826, 13.607], [2.516, 1.271, 13.608], [5.07, 1.272, 13.595], [2.515, 3.826, 13.598], [1.238, 5.102, 14.929], [3.795, 2.546, 14.929], [2.516, 3.825, 16.249], [5.072, 1.27, 16.249], [2.517, 1.269, 16.256], [5.072, 3.825, 16.257], [3.796, 5.099, 17.564], [1.241, 2.544, 17.564]]}, "structure_relaxed_in_r2scan": {"lattice_angstrom": [[5.11, 0.0, 0.0], [0.0, 5.11, 0.0], [0.032, 2.492, 31.297]], "species": ["H", "H", "H", "H", "Er", "Er", "N", "N", "H", "H", "B", "B", "B", "B", "N", "N", "N", "N", "B", "B", "B", "B", "N", "N", "N", "N", "B", "B", "B", "B", "N", "N", "N", "N", "B", "B", "B", "B", "N", "N", "N", "N", "B", "B", "B", "B", "N", "N", "N", "N", "B", "B", "B", "B", "N", "N", "N", "N", "B", "B", "B", "B", "N", "N", "N", "N", "B", "B", "B", "B", "N", "N", "N", "N", "B", "B", "B", "B", "N", "N", "N", "N", "B", "B", "B", "B", "H", "N", "N", "Er", "Er", "H", "H", "H", "H", "Er", "Er", "H", "H", "H", "H", "Er", "Er", "H", "H", "H", "H", "Er", "Er"], "cartesian_positions_angstrom": [[-0.06, 3.872, -12.757], [2.495, 1.316, -12.756], [2.498, 3.87, -12.689], [-0.057, 1.315, -12.689], [1.221, 2.61, -11.506], [3.777, 0.055, -11.506], [2.499, 1.276, -9.942], [5.055, 3.832, -9.942], [2.245, 3.83, -9.796], [4.799, 1.277, -9.797], [3.738, 1.291, -9.075], [1.184, 3.845, -9.074], [1.519, 1.273, -8.924], [4.074, 3.826, -8.922], [1.27, 2.551, -8.122], [1.27, 0.004, -8.132], [3.824, 5.107, -8.125], [3.824, 2.557, -8.13], [0.004, 0.014, -7.217], [2.565, 5.097, -7.216], [0.009, 2.544, -7.213], [2.56, 2.567, -7.212], [-0.002, 3.835, -6.321], [2.551, 3.834, -6.315], [5.108, 1.278, -6.316], [2.55, 1.275, -6.319], [3.833, 3.834, -5.41], [1.276, 1.279, -5.406], [1.272, 3.832, -5.412], [3.828, 1.279, -5.414], [3.828, 0.003, -4.515], [1.272, -0.002, -4.514], [3.827, 2.555, -4.516], [1.273, 2.559, -4.511], [2.552, 2.554, -3.607], [2.55, 0.001, -3.608], [5.104, 2.555, -3.607], [5.105, 0.0, -3.607], [2.555, 3.832, -2.71], [2.555, 1.278, -2.71], [5.11, 3.832, -2.71], [5.11, 1.278, -2.71], [3.832, 1.278, -1.807], [3.832, 3.832, -1.807], [1.278, 1.278, -1.807], [1.278, 3.832, -1.807], [3.832, 2.555, -0.903], [3.832, 5.11, -0.903], [1.278, 2.555, -0.903], [1.278, 5.11, -0.903], [0.0, 0.0, 0.0], [0.0, 2.555, 0.0], [2.555, 0.0, 0.0], [2.555, 2.555, 0.0], [0.0, 1.278, 0.903], [0.0, 3.832, 0.903], [2.555, 1.278, 0.903], [2.555, 3.832, 0.903], [1.278, 3.832, 1.807], [1.278, 1.278, 1.807], [3.832, 3.832, 1.807], [3.832, 1.278, 1.807], [1.278, 5.11, 2.71], [1.278, 2.555, 2.71], [3.832, 5.11, 2.71], [3.832, 2.555, 2.71], [2.554, 2.554, 3.611], [2.555, -0.001, 3.614], [0.001, 2.558, 3.614], [-0.0, -0.005, 3.615], [2.553, 3.829, 4.509], [-0.002, 1.276, 4.51], [2.558, 1.279, 4.511], [5.114, 3.831, 4.519], [3.843, 1.295, 5.41], [3.825, 3.822, 5.422], [1.268, 1.282, 5.407], [1.286, 3.825, 5.427], [3.831, 2.545, 6.321], [3.834, 5.108, 6.324], [1.275, 2.54, 6.327], [1.281, 5.104, 6.32], [2.566, 0.259, 7.082], [0.013, 2.613, 7.224], [5.093, 5.056, 7.25], [2.538, 2.447, 7.229], [2.555, 3.485, 7.976], [2.554, 1.204, 8.138], [5.108, 3.823, 8.149], [3.857, 2.49, 9.555], [1.186, 0.015, 9.584], [2.537, 3.808, 10.774], [5.081, 1.251, 10.84], [2.53, 1.257, 10.903], [5.082, 3.801, 10.92], [1.261, 2.537, 12.183], [3.798, 5.078, 12.188], [5.084, 3.807, 13.456], [2.53, 1.254, 13.456], [5.084, 1.254, 13.454], [2.529, 3.808, 13.455], [1.25, 5.087, 14.712], [3.808, 2.53, 14.712], [2.528, 3.809, 15.981], [5.084, 1.254, 15.981], [2.529, 1.253, 15.982], [5.084, 3.808, 15.982], [3.806, 5.085, 17.254], [1.251, 2.53, 17.254]]}}], "notes_on_the_results": {"notes": ["in cell 1 one or more of the contact's atoms have at least four N neighbours, as in their nitride, which the mixed layer's thickness can miss; the barrier is that of this reacted interface", "the search could add or remove atoms at the chemical potentials given, as if from a reservoir, and the interface energy includes what that gained; had the two crystals been their only source, with pure elements left over, the same cells would give 3.31 J/m², or less if those elements reacted in turn"]}, "run_times": ["structure search with the learned potential PET-MAD (109 atoms): 555 s on 16 vCPUs (Intel Xeon).", "r²SCAN relaxation in our DFT code (109 atoms): 191 s on 16 vCPUs (Intel Xeon).", "r²SCAN single point in our DFT code (109 atoms): 216 s on 16 vCPUs (Intel Xeon)."]}